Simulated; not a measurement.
{"series": "Crystals in Pnma with 4 Ge, 4 Pt and 4 X in the primitive cell: Hall coefficients", "what_changes": "the element X, and at times its site or the structure's type", "about": "These values are gathered from the members' own records, and the series may have further members that aren't given here. A pair of members is compared in the methods that have both. The methods disagree on it if two put it in opposite orders, each by more than any stated margin, and it's otherwise too close to tell if one is within that margin. Signs are counted likewise. A percentage is null where the mean size is within the margin. Agreement between methods doesn't show that they're right.", "quantities": [{"quantity": "the mean weak-field Hall coefficient at 295 K, for equal mean free paths, in 1e-10 m³/C", "methods_and_checks": ["Plane-wave PAW DFT, on perfect crystals at zero pressure, some of which may really be disordered, or stable only at another pressure or temperature. The main method is r²SCAN. Every method takes the main one's 0 K lattice. The transport is semiclassical, and the scattering isn't calculated: all states are assumed to have equal paths. The mean is a third of the Hall tensor's trace, and is negative for electrons. Our Hall coefficients missed their lab check, which was fixed beforehand for equal paths. In 15 nonmagnetic compounds at room temperature, two of them silicides and none an aluminide, the main method's differed from the measured ones by a median 59%, with one sign wrong, and 5 of 14 elements' signs were wrong too. For equal times the compounds' differed by 57%, with no sign wrong. With the phonons' own scattering they differed by 39%, with no sign wrong, in the 14 that gave a value. Most of the measurements are of films or were read off figures, and three doubtful ones were left out. Other studies of three of our worst misses, which we looked for only afterwards, differ from those used by up to tenfold and lie nearer to ours, so these figures may overstate our errors up to twofold."], "members": [{"member": "CaPtGe (Pnma)", "note": "In HSE06 the program warned of a possible lower state, with a gap or unpaired spins, though true metals can get that warning too. None was searched for. For a field along at least one axis, the Hall coefficient's sign depends on the scattering. In r²SCAN its bands' parts of the mean Hall coefficient for equal paths nearly cancel, so unequal scattering could change even its sign.", "r²SCAN": 0.448, "PBEsol": 0.151, "LAK": 0.527, "HSE06": 0.225, "r²SCAN with spin–orbit coupling": 0.41}, {"member": "ScPtGe (Pnma)", "note": "In HSE06 the program warned of a possible lower state, with a gap or unpaired spins, though true metals can get that warning too. None was searched for. In r²SCAN its ρλ differs 2.5-fold between directions, so a polycrystal's Hall coefficient can lie far from this mean.", "r²SCAN": 2.47, "PBEsol": 2.29, "LAK": 2.57, "HSE06": 2.68, "r²SCAN with spin–orbit coupling": 2.53}, {"member": "YPtGe (Pnma)", "note": "In HSE06 the program warned of a possible lower state, with a gap or unpaired spins, though true metals can get that warning too. None was searched for. For a field along at least one axis, the Hall coefficient's sign depends on the scattering. In r²SCAN its ρλ differs 2-fold between directions, so a polycrystal's Hall coefficient can lie far from this mean.", "r²SCAN": 2.17, "PBEsol": 1.94, "LAK": 2.27, "HSE06": 2.41, "r²SCAN with spin–orbit coupling": 2.31}, {"member": "ZrPtGe (Pnma)", "note": "In r²SCAN, PBEsol, LAK, HSE06 and r²SCAN with spin–orbit coupling its Fermi surface is small, so a slight shift of its bands or slight doping could change these values greatly. In r²SCAN its bands' parts of the mean Hall coefficient for equal paths nearly cancel, so unequal scattering could change even its sign.", "r²SCAN": -21.1, "PBEsol": -5.29, "LAK": -21.2, "HSE06": -14.4, "r²SCAN with spin–orbit coupling": -35.7}, {"member": "NbPtGe (Pnma)", "note": "In HSE06 the program warned of a possible lower state, with a gap or unpaired spins, though true metals can get that warning too. None was searched for.", "r²SCAN": -3.94, "PBEsol": -3.92, "LAK": -4.0, "HSE06": -4.48, "r²SCAN with spin–orbit coupling": -2.93}, {"member": "LuPtGe (Pnma)", "note": "In HSE06 the program warned of a possible lower state, with a gap or unpaired spins, though true metals can get that warning too. None was searched for. In r²SCAN its ρλ differs 2.2-fold between directions, so a polycrystal's Hall coefficient can lie far from this mean.", "r²SCAN": 2.18, "PBEsol": 1.82, "LAK": 2.32, "HSE06": 2.36, "r²SCAN with spin–orbit coupling": 2.41}], "agreement": {"margin": 0.05, "all methods": {"on_each_member's_sign": {"agree": 6, "disagree": 0}, "on_each_pair's_order": {"agree": 14, "disagree": 1}}, "PBEsol against r²SCAN": {"on_each_member's_sign": {"agree": 6, "disagree": 0}, "on_each_pair's_order": {"agree": 14, "disagree": 0, "too_close_to_tell": 1}, "mean_difference": 2.46, "mean_absolute_difference_as_percent_of_the_mean_size": 52.3, "mean_absolute_difference_in_changes_between_members_as_percent_of_their_mean_size": 59.3}, "LAK against r²SCAN": {"on_each_member's_sign": {"agree": 6, "disagree": 0}, "on_each_pair's_order": {"agree": 14, "disagree": 0, "too_close_to_tell": 1}, "mean_difference": 0.0432, "mean_absolute_difference_as_percent_of_the_mean_size": 1.8, "mean_absolute_difference_in_changes_between_members_as_percent_of_their_mean_size": 1.2}, "HSE06 against r²SCAN": {"on_each_member's_sign": {"agree": 6, "disagree": 0}, "on_each_pair's_order": {"agree": 14, "disagree": 0, "too_close_to_tell": 1}, "mean_difference": 1.09, "mean_absolute_difference_as_percent_of_the_mean_size": 25.0, "mean_absolute_difference_in_changes_between_members_as_percent_of_their_mean_size": 27.3}, "r²SCAN with spin–orbit coupling against r²SCAN": {"on_each_member's_sign": {"agree": 6, "disagree": 0}, "on_each_pair's_order": {"agree": 14, "disagree": 0, "too_close_to_tell": 1}, "mean_difference": -2.2, "mean_absolute_difference_as_percent_of_the_mean_size": 49.8, "mean_absolute_difference_in_changes_between_members_as_percent_of_their_mean_size": 57.2}}}, {"quantity": "the mean weak-field Hall coefficient at 295 K, for equal relaxation times, in 1e-10 m³/C", "methods_and_checks": ["Plane-wave PAW DFT, on perfect crystals at zero pressure, some of which may really be disordered, or stable only at another pressure or temperature. The main method is r²SCAN. Every method takes the main one's 0 K lattice. The transport is semiclassical, and the scattering isn't calculated: all states are assumed to have equal times. The mean is a third of the Hall tensor's trace, and is negative for electrons. Our Hall coefficients missed their lab check, which was fixed beforehand for equal paths. In 15 nonmagnetic compounds at room temperature, two of them silicides and none an aluminide, the main method's differed from the measured ones by a median 59%, with one sign wrong, and 5 of 14 elements' signs were wrong too. For equal times the compounds' differed by 57%, with no sign wrong. With the phonons' own scattering they differed by 39%, with no sign wrong, in the 14 that gave a value. Most of the measurements are of films or were read off figures, and three doubtful ones were left out. Other studies of three of our worst misses, which we looked for only afterwards, differ from those used by up to tenfold and lie nearer to ours, so these figures may overstate our errors up to twofold."], "members": [{"member": "CaPtGe (Pnma)", "note": "In HSE06 the program warned of a possible lower state, with a gap or unpaired spins, though true metals can get that warning too. None was searched for. For a field along at least one axis, the Hall coefficient's sign depends on the scattering. In r²SCAN its bands' parts of the mean Hall coefficient for equal paths nearly cancel, so unequal scattering could change even its sign.", "r²SCAN": 1.57, "PBEsol": 1.38, "LAK": 1.72, "HSE06": 1.25, "r²SCAN with spin–orbit coupling": 1.47}, {"member": "ScPtGe (Pnma)", "note": "In HSE06 the program warned of a possible lower state, with a gap or unpaired spins, though true metals can get that warning too. None was searched for. In r²SCAN its ρλ differs 2.5-fold between directions, so a polycrystal's Hall coefficient can lie far from this mean.", "r²SCAN": 4.04, "PBEsol": 3.83, "LAK": 4.03, "HSE06": 3.93, "r²SCAN with spin–orbit coupling": 3.64}, {"member": "YPtGe (Pnma)", "note": "In HSE06 the program warned of a possible lower state, with a gap or unpaired spins, though true metals can get that warning too. None was searched for. For a field along at least one axis, the Hall coefficient's sign depends on the scattering. In r²SCAN its ρλ differs 2-fold between directions, so a polycrystal's Hall coefficient can lie far from this mean.", "r²SCAN": 4.29, "PBEsol": 3.91, "LAK": 4.39, "HSE06": 4.26, "r²SCAN with spin–orbit coupling": 4.27}, {"member": "ZrPtGe (Pnma)", "note": "In r²SCAN, PBEsol, LAK, HSE06 and r²SCAN with spin–orbit coupling its Fermi surface is small, so a slight shift of its bands or slight doping could change these values greatly. In r²SCAN its bands' parts of the mean Hall coefficient for equal paths nearly cancel, so unequal scattering could change even its sign.", "r²SCAN": -18.3, "PBEsol": -16.5, "LAK": -20.9, "HSE06": -6.49, "r²SCAN with spin–orbit coupling": 16.0}, {"member": "NbPtGe (Pnma)", "note": "In HSE06 the program warned of a possible lower state, with a gap or unpaired spins, though true metals can get that warning too. None was searched for.", "r²SCAN": -4.54, "PBEsol": -4.67, "LAK": -4.19, "HSE06": -4.78, "r²SCAN with spin–orbit coupling": -0.803}, {"member": "LuPtGe (Pnma)", "note": "In HSE06 the program warned of a possible lower state, with a gap or unpaired spins, though true metals can get that warning too. None was searched for. In r²SCAN its ρλ differs 2.2-fold between directions, so a polycrystal's Hall coefficient can lie far from this mean.", "r²SCAN": 4.06, "PBEsol": 3.73, "LAK": 4.17, "HSE06": 4.08, "r²SCAN with spin–orbit coupling": 3.88}], "agreement": {"margin": 0.05, "all methods": {"on_each_member's_sign": {"agree": 5, "disagree": 1}, "on_each_pair's_order": {"agree": 9, "disagree": 6}}, "PBEsol against r²SCAN": {"on_each_member's_sign": {"agree": 6, "disagree": 0}, "on_each_pair's_order": {"agree": 14, "disagree": 0, "too_close_to_tell": 1}, "mean_difference": 0.0933, "mean_absolute_difference_as_percent_of_the_mean_size": 8.3, "mean_absolute_difference_in_changes_between_members_as_percent_of_their_mean_size": 8.2}, "LAK against r²SCAN": {"on_each_member's_sign": {"agree": 6, "disagree": 0}, "on_each_pair's_order": {"agree": 14, "disagree": 0, "too_close_to_tell": 1}, "mean_difference": -0.317, "mean_absolute_difference_as_percent_of_the_mean_size": 9.0, "mean_absolute_difference_in_changes_between_members_as_percent_of_their_mean_size": 10.8}, "HSE06 against r²SCAN": {"on_each_member's_sign": {"agree": 6, "disagree": 0}, "on_each_pair's_order": {"agree": 14, "disagree": 0, "too_close_to_tell": 1}, "mean_difference": 1.86, "mean_absolute_difference_as_percent_of_the_mean_size": 34.0, "mean_absolute_difference_in_changes_between_members_as_percent_of_their_mean_size": 43.6}, "r²SCAN with spin–orbit coupling against r²SCAN": {"on_each_member's_sign": {"agree": 5, "disagree": 1}, "on_each_pair's_order": {"agree": 9, "disagree": 5, "too_close_to_tell": 1}, "mean_difference": 6.22, "mean_absolute_difference_as_percent_of_the_mean_size": 105.3, "mean_absolute_difference_in_changes_between_members_as_percent_of_their_mean_size": 131.2}}}, {"quantity": "the transverse magnetoresistance at 295 K, in 10 T and for a path of 10 nm, in %", "methods_and_checks": ["Plane-wave PAW DFT, on perfect crystals at zero pressure, some of which may really be disordered, or stable only at another pressure or temperature. The main method is r²SCAN. Every method takes the main one's 0 K lattice. The transport is semiclassical, and the scattering isn't calculated: all states are assumed to have equal paths. It's a mean over three axes at right angles, and has no lab check."], "members": [{"member": "CaPtGe (Pnma)", "note": "In HSE06 the program warned of a possible lower state, with a gap or unpaired spins, though true metals can get that warning too. None was searched for.", "r²SCAN": 2.2, "PBEsol": 2.2, "LAK": 2.1, "HSE06": 2.1, "r²SCAN with spin–orbit coupling": 2.5}, {"member": "ScPtGe (Pnma)", "note": "In HSE06 the program warned of a possible lower state, with a gap or unpaired spins, though true metals can get that warning too. None was searched for.", "r²SCAN": 2.2, "PBEsol": 2.3, "LAK": 2.1, "HSE06": 2.0, "r²SCAN with spin–orbit coupling": 3.0}, {"member": "YPtGe (Pnma)", "note": "In HSE06 the program warned of a possible lower state, with a gap or unpaired spins, though true metals can get that warning too. None was searched for.", "r²SCAN": 2.3, "PBEsol": 2.3, "LAK": 2.4, "HSE06": 2.3, "r²SCAN with spin–orbit coupling": 3.2}, {"member": "ZrPtGe (Pnma)", "note": "In r²SCAN, PBEsol, LAK, HSE06 and r²SCAN with spin–orbit coupling its Fermi surface is small, so a slight shift of its bands or slight doping could change these values greatly.", "r²SCAN": 5.1, "PBEsol": 4.6, "LAK": 5.1, "HSE06": 5.8, "r²SCAN with spin–orbit coupling": 5.5}, {"member": "NbPtGe (Pnma)", "note": "In HSE06 the program warned of a possible lower state, with a gap or unpaired spins, though true metals can get that warning too. None was searched for.", "r²SCAN": 2.7, "PBEsol": 2.9, "LAK": 2.6, "HSE06": 2.7, "r²SCAN with spin–orbit coupling": 3.8}, {"member": "LuPtGe (Pnma)", "note": "In HSE06 the program warned of a possible lower state, with a gap or unpaired spins, though true metals can get that warning too. None was searched for.", "r²SCAN": 2.2, "PBEsol": 2.2, "LAK": 2.2, "HSE06": 2.2, "r²SCAN with spin–orbit coupling": 3.1}], "agreement": {"margin": 0.01, "all methods": {"on_each_member's_sign": {"agree": 6, "disagree": 0}, "on_each_pair's_order": {"agree": 11, "disagree": 2, "too_close_to_tell": 2}}, "PBEsol against r²SCAN": {"on_each_member's_sign": {"agree": 6, "disagree": 0}, "on_each_pair's_order": {"agree": 11, "disagree": 0, "too_close_to_tell": 4}, "mean_difference": -0.0333, "mean_absolute_difference_as_percent_of_the_mean_size": 4.8, "mean_absolute_difference_in_changes_between_members_as_percent_of_their_mean_size": 23.6}, "LAK against r²SCAN": {"on_each_member's_sign": {"agree": 6, "disagree": 0}, "on_each_pair's_order": {"agree": 12, "disagree": 0, "too_close_to_tell": 3}, "mean_difference": -0.0333, "mean_absolute_difference_as_percent_of_the_mean_size": 2.4, "mean_absolute_difference_in_changes_between_members_as_percent_of_their_mean_size": 8.7}, "HSE06 against r²SCAN": {"on_each_member's_sign": {"agree": 6, "disagree": 0}, "on_each_pair's_order": {"agree": 12, "disagree": 0, "too_close_to_tell": 3}, "mean_difference": 0.0667, "mean_absolute_difference_as_percent_of_the_mean_size": 6.0, "mean_absolute_difference_in_changes_between_members_as_percent_of_their_mean_size": 29.8}, "r²SCAN with spin–orbit coupling against r²SCAN": {"on_each_member's_sign": {"agree": 6, "disagree": 0}, "on_each_pair's_order": {"agree": 12, "disagree": 0, "too_close_to_tell": 3}, "mean_difference": 0.733, "mean_absolute_difference_as_percent_of_the_mean_size": 26.3, "mean_absolute_difference_in_changes_between_members_as_percent_of_their_mean_size": 34.8}}}]}